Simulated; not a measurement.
{"formula": "AgZn4Al", "space_group": "F-43m", "property": "optical response and colour of a metal", "method": {"name": "r²SCAN", "program": "dft", "known_error": "In our tests on 21 metals, its reflectance near 633 nm missed the measured one by 4 percentage points in the median, but by 19 to 28 in copper, TiN and AuAl₂, and in an earlier test by 38 in VN."}, "notes": ["The spectrum is that of independent particles, without local fields or spin–orbit coupling. The free electrons' damping isn't calculated, but taken as 0.1 eV. The transitions between bands are smeared by 0.1 eV, and their lifetimes, which would smooth peaks and dips, are left out.", "A reflectance is a flat surface's at normal incidence, and the colour is that of its mirror reflection in daylight. They and ε are means over polarisations. The film is free-standing and has that mean ε, and the sunlight is AM1.5G. The sphere is far smaller than the wavelength, and a value for a range is a mean over photon energy. The dip is the lowest clear local minimum from 390 to 750 nm, and its place is only rough.", "The lowest plasmon is taken as the first energy at which ε₁ rises through zero with an ε₂ under 2, or under 5 if that zero is sharp. The strongest peak of energy loss can lie far higher. Over 8 eV ε₁ often grazes zero, so the plasmon can be many eV wide, and another zero could have counted. Its energy hasn't been tested against measurement."], "values": {"unscreened_plasma_energy_of_free_electrons_eV": 6.66, "lowest_plasmon_eV": 13.12, "interband_onset_eV": null, "reflectance_percent": {"450 nm": 80, "550 nm": 80, "633 nm": 77, "650 nm": 77}, "permittivity_at_633_nm": {"ε1": -28, "ε2": 38}, "dip_in_reflectance": {"wavelength_nm": 670, "reflectance_percent": 76}, "interband_ε2": {"0.5 eV": 90, "0.75 eV": 94, "1 eV": 129, "1.25 eV": 52, "1.5 eV": 43, "2 eV": 36, "3 eV": 10, "5 eV": 2.6}, "plasmonic_quality_−ε1/ε2_at_633_nm": 0.74, "colour_CIELAB": {"L*": 92, "a*": -2, "b*": 0, "C*": 2}, "sunlight_absorbed_by_an_opaque_piece_percent": 20, "daylight_through_a_10_nm_film_percent": 10, "absorption_of_a_small_sphere_in_water_um2_per_um3": {"400 to 700 nm": 6.5, "700 to 1350 nm": 1.9}, "mean_interband_ε2_from_800_to_2500_nm": 82}, "structure": {"cell": {"a": 7.132}, "sites": [["Ag", "4a", 0, 0, 0], ["Zn", "16e", 0.6251, 0.6251, 0.6251], ["Al", "4c", 0.25, 0.25, 0.25]], "relaxed_in": "r²SCAN", "starting_structure": "a calculated one from the Alexandria database"}, "ground_state": {"method": "r²SCAN", "program": "dft", "energy_above_hull_meV_per_atom": 82, "magnetic_order": "none"}, "notes_on_the_results": {"notes": ["The mean ε₁ first rises through zero at 0.76 eV, but with an ε₂ of 105 that is too damped to count as a plasmon. The lowest zero that is sharp, or has little loss, is the plasmon at 13.12 eV.", "Up to 8 eV, the mean ε₂ of the transitions between bands has a local peak of 140 at 0.9 eV. It is already over 1 at 0.3 eV, the lowest energy that is looked at, so no onset is given. A clear window, in which it stays under 1 just above the plasmon, is looked for only where the plasmon lies under 5 eV.", "The absorption of a small sphere of it in water has no strong, clear peak between 0.5 and 5 eV, but rises to 111 μm² per μm³ by 5 eV. The sphere's plasmon needs ε₁ near −3.5 and a small ε₂."]}, "run_times": {"this_property": ["r²SCAN single point with independent-particle optics (6 atoms, 9×9×9 k-mesh, 65 bands, k·p interpolation between the k-points): 30 s on 4 vCPUs (Intel Xeon)."]}}